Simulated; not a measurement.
{"formula": "Ta2VS6", "space_group": "Cm", "property": "band gap", "method": {"name": "HSE06, without phonons or spin–orbit coupling, but for the values that name the coupling", "program": "dft", "known_error": "In our tests on 44 magnetic insulators of 3d metals, HSE06 missed the measured gap, mostly an edge of absorption, by 0.7 eV on average, and was usually too wide."}, "notes": ["Whether the gap is direct is judged in the zone of the magnetic cell, which is 4 times as large as the crystal's primitive cell and folds its bands.", "HSE06 can open a false gap in a magnetic chalcogenide, pnictide or intermetallic compound of V, Cr, Fe, Co or Ni that is really a metal, or make a real gap far too wide: in one of our tests three times the measured one.", "That is with the moments along c, and is only an estimate, since a magnet's band edges may be other states in the two methods.", "The remaining notes are on the crystal's structure and ground state.", "r²SCAN+rVV10 can choose the wrong magnetic order, or give one to a crystal that really has none."], "caution": "The crystal's structure or ground state is in some doubt; see the notes after the results.", "values": {"band_gap_eV": 1.05, "gap_type": "indirect", "least_direct_gap_eV": 1.08, "band_gap_with_spin_orbit_eV": 0.99}, "structure": {"cell": {"a": 5.707, "b": 9.878, "c": 6.416, "beta": 107.26}, "sites": [["Ta", "4b", 0, 0.1667, 0], ["V", "2a", 0.5002, 0, 0.0005], ["S", "2a", 0.7457, 0, 0.7504], ["S", "2a", 0.9126, 0, 0.2508], ["S", "4b", 0.2524, 0.1644, 0.7503], ["S", "4b", 0.4193, 0.1645, 0.2506]], "relaxed_in": "r²SCAN+rVV10", "starting_structure": "a calculated one, made by putting other elements into a structure from the Materials Project or the Crystallography Open Database and relaxing it with the learned potential PET-OMat"}, "ground_state": {"method": "r²SCAN+rVV10", "program": "dft", "energy_above_hull_meV_per_atom": 17, "band_gap_eV": 0.52, "band_gap_with_spin_orbit_eV": 0.46, "magnetic_order": "antiferromagnetic"}, "notes_on_the_results": {"notes": ["The gap with spin–orbit coupling is HSE06's, less the 0.06 eV that the coupling takes from the gap in r²SCAN+rVV10 on this structure.", "The remaining notes are on the crystal's structure and ground state.", "The crystal lies 17 meV per atom above another structure of this formula, one from Alexandria in space group C2/m.", "A non-collinear magnetic order, of which none was calculated, is likely to be lower."]}, "run_times": {"this_property": ["HSE06 single point with band energies (36 atoms, 12 k-points, bands at 10 k-points, spin-polarised): 4.4 min on 32 vCPUs (AMD EPYC)."]}}